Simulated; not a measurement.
{"property": "capture of carriers at a defect's level", "host": "wurtzite GaN", "formula": "GaN", "space_group": "P6_3mc", "defect": "an interstitial Ir", "symbol": "Ir_i", "level": "(+2/+1)", "series": ["Capture at the levels of Ir_i in wurtzite GaN", "Capture at the (+2/+1) level of Ir_i in wurtzite GaN, alone and with a neighbouring defect", "Capture at the (+2/+1) level of interstitials in wurtzite GaN", "Capture at the (+2/+1) level of interstitial Ir, in several hosts"], "method": "Every value is calculated by DFT, and not measured, in our plane-wave PAW DFT code. Each is under its method's name: the screened hybrid HSE06; DD-r²SCAN, which is r²SCAN with a share of 1/ε∞ = 0.184 of unscreened exact exchange; the middle-range hybrid HISS; or plain r²SCAN, whose gap is too narrow. The cell has 156 sites, on r²SCAN's lattice, with one mean-value k-point and smooth cutoffs centred on 480 eV (HSE06 and HISS) and 570 eV (DD-r²SCAN and r²SCAN). Each charge's start came from a search of many sites, shapes and spins in r²SCAN and HSE06. HSE06 relaxed those starts. To find two states that a downhill path joins, one charge's structure is then given the other charge and relaxed. Each method relaxed both states at those spins, and followed each along the line through the minima, with closed shells kept unpolarised. Lower electronic states were searched for at both minima's structures, and not at the other points. The points take a looser SCF tolerance than the default, which moved a test's energy by under 0.2 meV. Where the carrier leaves its orbital on the defect, the difference of the two curves is extended as a straight line. Levels have Kumagai and Oba's correction (Phys. Rev. B 89, 195205), and count from that method's own band edges. The ions beyond the cell are added, as a second vibration that a point charge displaces, to the relaxation energies, Huang–Rhys factors, light, barriers and cross-sections. Cross-sections follow Alkauskas, Yan and Van de Walle (Phys. Rev. B 90, 075202), on each method's anharmonic curves. All take HSE06's electron–phonon coupling with the bands within 26 meV of the edge, uncorrected for the cell's charge, and a point charge's Sommerfeld factor at HSE06's harmonic mean mass. That analysis is by our own code. There is no spin–orbit coupling, dispersion term, vibrational entropy or narrowing of the gap by vibrations.", "lab_check": {"result": "This kind missed most of the marks that were set before it was compared with measurements. Only its levels passed. The figures are HSE06's, mostly for Si, Ge and GaN, and no gate oxide or silicon nitride was checked.", "levels": "Passed in HSE06 and DD-r²SCAN, and missed in the other two. 55 of 57 were found, and missed by 0.13 eV on average (10% of the gap), and by up to 0.67. DD-r²SCAN's missed by 0.13, HISS's by 0.18 and r²SCAN's by 0.28. Differences within a host missed by 0.14 eV, which is 90% of their mean size, though those over 0.2 eV had the right sign in 93% of pairs. The only three in oxides (Ga₂O₃ and ZnO) were all about 0.4 eV too shallow (34 to 71% of their depth). HSE06's gaps of GaN and AlN are 8% too narrow, and the other hybrids' 5 to 16% too wide. Oxides' gaps may be further off.", "relaxation_energies": "Missed. 20 were too large by 0.17 eV on average (53% of the measured mean), as an offset and not a factor, and the other hybrids' were larger still. In GaN about 0.07 eV of that comes from how the measured ones are defined. Changes within a host were good to 28%, and those over 0.1 eV had the right sign in 96% of pairs. Ten phonon energies were 37% too low, largely as they leave out the ions beyond the cell.", "light": "Missed. All 16 energies were too low, by 0.45 eV on average (17%; DD-r²SCAN's missed by 12% and HISS's by 11%) and by up to 1.3 in ZnO, though changes over 0.2 eV within a host all had the right sign. Ten widths in GaN were within 11% on average, but their order was unreliable.", "cross_sections": "Missed badly. 30 of 44 got a value. The 16 that release under three times their relaxation energy were off by a median factor of 10, and by up to 10⁵. The other 14 were off by a median factor of about 6,000, and by up to 10¹⁰ or more, nearly all too low, as were all 7 at attractive centres.", "barriers": "Missed. The cross-sections' own had a value for only 11, which missed by 0.02 eV on average, or as much as their size. Of the 16 classical barriers on the curves, 8 were under 0.1 eV, and the rest were 0.12 to 2.3 eV. So a high barrier or a small cross-section here doesn't show that the real capture is slow."}, "known_error": "A random sample, of 69 levels of 25 defects, was repeated in HSE06 in a cell about twice as large, at one k-point. In gaps over 2 eV the levels moved by 0.3% of the gap on average, the relaxation energies by 1.5% of their mean and the barriers by 5% of theirs. In narrower gaps those were 1.3%, 7% and 27%, the last mostly in a few cases. Cross-sections typically moved under twofold, but at worst by over 10⁵ (in Ge). By the later, fuller set of those repeats, about one in nine distances between the minima, and one in seven Huang–Rhys factors, moved by 10% or more. Searching 26 crossings in all coordinates changed their barriers by about 20% of their mean, and lowered 5 by over 0.1 eV. In a small cell, VASP's HSE06 repeated 172 sums of the two relaxation energies to 0.3% of their mean in the wider gaps, and to 0.5% in the narrower. In one more it ended in another electronic state, and was 55% higher. A barrier that rests on an extended curve is rough. Searching 47 defects again, with three times the random moves, found a state that was over 0.1 eV lower at 5 of their 154 stable charges (3%), all in oxides.", "definitions": "Q is the mass-weighted distance along the straight line from the higher charge's minimum (x = 0) to the lower's (x = 1). A charge's relaxation energy is its energy at the other's structure above its own minimum. Its phonon energy is from the cell's curvature along Q about that minimum, and its Huang–Rhys factor counts the phonons in its relaxation. A barrier on the curves is the least classical energy at which the two states meet, with the carrier at its band's edge. Tunnelling or a crossing off the line can make a real activation energy far lower, and a repulsive centre's field adds to it. Marcus's is (released − λ)²/4λ, for the mean relaxation energy λ, where the two are within twofold. A capture is inverted if it releases more than the final charge's relaxation energy. Light's energies are vertical ones, between the level and that band's edge. They're given where they lie in the gap and both charges keep the carrier on the defect, and don't show that it glows. A width is at half height, for a Gaussian. It takes one vibration along the line for all those in the cell, and so is narrower than they would give wherever soft and stiff ones both take part. A cross-section is for direct capture by many phonons alone, into one final structure, and is the coefficient over √(3kT/m), with the density-of-states mass. It leaves out capture through excited or hydrogen-like states, other vibrations, Auger capture and light, so a real one can be far larger. The carrier is taken to be in its band, though many oxides trap holes by themselves. A host's atom between the sites, with an empty site beside it, has sometimes just swung aside by about 1 Å, with its bonds whole. A small v is a vacancy.", "notes_with_values_in_HSE06_unless_they_name_another_method": ["Some of these results are doubtful; see the notes after them."], "band_gap_eV": {"HSE06": 3.21, "DD-r²SCAN": 3.69, "HISS": 4.06, "r²SCAN": 2.36}, "level_above_valence_band_eV": {"HSE06": 0.94, "DD-r²SCAN": 1.18, "HISS": 1.29, "r²SCAN": 0.49}, "distance_between_the_minima_u½Å": {"HSE06": 1.57, "DD-r²SCAN": 1.59, "HISS": 1.57, "r²SCAN": 1.52}, "longest_move_of_an_atom_Å": {"HSE06": 0.12, "DD-r²SCAN": 0.12, "HISS": 0.12, "r²SCAN": 0.1}, "part_of_each_relaxation_energy_from_ions_beyond_the_cell_eV": 0.14, "states": [{"charge": 2, "net_spin_μB": 1, "structure_in_HSE06": "One Ir lies between the sites, with 3 N at 1.74 to 2.18 Å and 4 Ga at 2.33 to 2.73 Å. Of the host's other atoms, these have drawn apart: Ga–N from 1.95 to 2.78 Å and Ga–N from 1.95 to 2.76 Å.", "relaxation_energy_eV": {"HSE06": 0.56, "DD-r²SCAN": 0.58, "HISS": 0.62, "r²SCAN": 0.5}, "phonon_energy_meV": {"HSE06": 36, "DD-r²SCAN": 36, "HISS": 39, "r²SCAN": 35}, "Huang_Rhys_factor": {"HSE06": 13.0, "DD-r²SCAN": 13.0, "HISS": 14.0, "r²SCAN": 12.0}}, {"charge": 1, "net_spin_μB": 0, "structure_in_HSE06": "One Ir lies between the sites, with 3 N at 1.79 to 2.21 Å and 4 Ga at 2.29 to 2.65 Å. Of the host's other atoms, these have drawn apart: Ga–N from 1.95 to 2.80 Å and Ga–N from 1.95 to 2.79 Å.", "relaxation_energy_eV": {"HSE06": 0.63, "DD-r²SCAN": 0.65, "HISS": 0.7, "r²SCAN": 0.57}, "phonon_energy_meV": {"HSE06": 43, "DD-r²SCAN": 44, "HISS": 46, "r²SCAN": 41}, "Huang_Rhys_factor": {"HSE06": 13.0, "DD-r²SCAN": 13.0, "HISS": 14.0, "r²SCAN": 12.0}}], "electron_capture": {"reaction": "Ir_i(+2) + e⁻ → Ir_i(+1)", "centre": "attractive", "energy_released_eV": {"HSE06": 2.27, "DD-r²SCAN": 2.51, "HISS": 2.77, "r²SCAN": 1.87}, "Marcus's_barrier_eV": {"HSE06": 1.16, "DD-r²SCAN": 1.46, "HISS": 1.68, "r²SCAN": 0.84}, "emitted_light_eV": {"HSE06": 1.64, "DD-r²SCAN": 1.86, "HISS": 2.07, "r²SCAN": 1.3}, "its_width_at_0_K_eV": {"HSE06": 0.43, "DD-r²SCAN": 0.43, "HISS": 0.45, "r²SCAN": 0.41}, "absorbed_light_that_frees_the_carrier_eV": {"HSE06": 2.84, "DD-r²SCAN": 3.09, "HISS": 3.39}, "doubts_on_the_cross_section": "In HSE06 the capture releases over three times its relaxation energy, where one vibration gives far too little, and other routes usually take over. An attractive centre often captures much faster through its hydrogen-like states.", "direct_multiphonon_cross_section_at_300_K_cm²": {"HSE06": 1.7e-23, "DD-r²SCAN": "under 1e-24", "HISS": "under 1e-24", "r²SCAN": 4.2e-21}, "in_HSE06": {"coupling_eV_per_u½Å": 0.007, "coupling_taken_at": "Ir_i(+1)", "Sommerfeld_factor_at_300_K": 15.0, "coefficient_at_300_K_cm³_per_s": 4.4e-16, "cross_section_cm²": {"150 K": 2.1e-24, "450 K": 2.1e-22}, "its_activation_energy_near_300_K_eV": 0.13}}, "hole_capture": {"reaction": "Ir_i(+1) + h⁺ → Ir_i(+2)", "centre": "repulsive", "energy_released_eV": {"HSE06": 0.94, "DD-r²SCAN": 1.18, "HISS": 1.29, "r²SCAN": 0.49}, "barrier_on_the_curves_eV": {"HSE06": 0.08, "r²SCAN": 0.0}, "Marcus's_barrier_eV": {"HSE06": 0.05, "DD-r²SCAN": 0.13, "HISS": 0.15, "r²SCAN": 0.0}, "emitted_light_eV": {"HSE06": 0.38, "DD-r²SCAN": 0.6, "HISS": 0.67}, "its_width_at_0_K_eV": {"DD-r²SCAN": 0.4, "HISS": 0.42}, "absorbed_light_that_frees_the_carrier_eV": {"HSE06": 1.58, "DD-r²SCAN": 1.83, "HISS": 1.99, "r²SCAN": 1.06}, "doubts_on_the_cross_section": "The coupling along the line is very weak, as it is where symmetry forbids it, so other vibrations, or a band just past the edge, may carry the capture. With the coupling at Ir_i(+1) instead, HSE06 gives 3.7e-21 cm².", "direct_multiphonon_cross_section_at_300_K_cm²": {"HSE06": 9.2e-20, "DD-r²SCAN": 9.8e-21, "HISS": 6e-21, "r²SCAN": 4.4e-19}, "its_range_among_the_hybrids_in_decades": 1.2, "in_HSE06": {"coupling_eV_per_u½Å": 0.0029, "coupling_taken_at": "Ir_i(+2)", "Sommerfeld_factor_at_300_K": 0.0056, "coefficient_at_300_K_cm³_per_s": 9.3e-13, "cross_section_cm²": {"150 K": 1.5e-20, "450 K": 2.4e-19}, "its_activation_energy_near_300_K_eV": 0.06}}, "agreement_between_methods": {"the_level_lies": {"in the gap's lower half": "HSE06, DD-r²SCAN, HISS and r²SCAN"}, "the_lower_barrier_on_the_curves_is": {"the hole's": "HSE06, DD-r²SCAN, HISS and r²SCAN"}, "the_electron's_capture_is": {"inverted": "HSE06, DD-r²SCAN, HISS and r²SCAN"}, "the_hole's_capture_is": {"inverted": "HSE06, DD-r²SCAN and HISS", "not inverted": "r²SCAN"}, "range_of_λ_among_the_hybrids_as_percent_of_its_mean": 10}, "atoms_in_HSE06": {"orbital_that_takes_the_carrier": "By Löwdin's projections at x = 0.5 and one k-point, which can make like atoms differ, it has 49% on Ir1 (mostly d) and 23% on N1 (mostly p), and 2% on the half of the atoms that is furthest from the defect.", "bonds_and_near_distances_that_change_most_Å_from_+2_to_+1": ["Ga3–N1 2.121 → 1.945", "Ga4–Ir1 2.726 → 2.649", "N3–Ga7 2.032 → 1.973", "Ga6–N2 2.031 → 1.974", "N1–Ir1 1.737 → 1.787", "Ga1–Ir1 2.326 → 2.286"], "columns": "atom | place at x = 0, in Å from the defect's middle | move to x = 1, in Å | moments at x = 0 and 1, in μB | Bader charges likewise", "nearest_atoms": ["Ir1 | 0.00 0.00 0.00 | 0.00 -0.03 0.04 | 0.50 0.00 | 0.29 0.02", "N1 | 0.01 1.74 -0.07 | 0.00 0.01 -0.12 | 0.27 0.00 | -1.09 -1.23", "N2 | 1.53 -1.54 0.17 | 0.05 -0.03 -0.01 | 0.03 0.00 | -1.60 -1.62", "N3 | -1.53 -1.54 0.17 | -0.05 -0.03 -0.01 | 0.03 0.00 | -1.60 -1.62", "Ga1 | -2.04 0.26 1.09 | 0.03 0.01 0.00 | 0.00 0.00 | 1.55 1.51", "Ga2 | 2.04 0.26 1.09 | -0.03 0.01 0.00 | 0.00 0.00 | 1.55 1.52", "Ga3 | 0.00 1.34 -2.16 | 0.00 0.04 0.06 | 0.02 0.00 | 1.67 1.70", "Ga4 | -0.01 -2.56 0.93 | 0.00 0.04 -0.01 | 0.01 0.00 | 1.69 1.68", "Ga5 | 0.01 3.38 0.88 | 0.00 -0.08 -0.02 | 0.02 0.00 | 1.71 1.70", "Ga6 | 3.22 -2.44 0.84 | 0.00 0.00 0.00 | 0.00 0.00 | 1.69 1.69", "Ga7 | -3.23 -2.44 0.84 | 0.01 0.01 0.00 | 0.00 0.00 | 1.69 1.69"]}, "curves_in_HSE06": {"columns": "x | Q in u½Å | the cell's energy in eV above its own minimum, of Ir_i(+2) | of Ir_i(+1). Brackets mark a point that the curve leaves out, as one charge's electrons are changing their state there or before it, and a dash one that wasn't obtained.", "points": ["-2.82 | -4.43 | 2.582 | (5.146)", "-2.01 | -3.17 | 1.381 | 3.532", "-1.28 | -2.01 | 0.582 | 2.195", "-0.59 | -0.93 | 0.131 | 1.160", "0.00 | 0.00 | 0.000 | 0.491", "0.25 | 0.39 | 0.025 | 0.285", "0.50 | 0.79 | 0.101 | 0.130", "0.75 | 1.18 | 0.232 | 0.034", "1.00 | 1.57 | 0.422 | 0.000", "1.51 | 2.38 | 1.009 | 0.157", "1.99 | 3.14 | 1.827 | 0.625", "2.45 | 3.86 | (2.855) | 1.429", "2.90 | 4.57 | – | 2.636"]}, "repeats": {"HSE06_in_72_sites_at_one_k_point": {"level_above_valence_band_eV": 0.92, "distance_u½Å": 1.4, "relaxation_energies_eV": [0.55, 0.61], "barriers_eV": {"electron": 1.08, "hole": 0.07}, "sum_of_that_cell's_own_two_relaxation_energies_at_those_structures_eV": {"HSE06 in our DFT code": 0.794, "HSE06 in VASP 6.6.1, at 600 eV": 0.792}}}, "host_crystal": {"primitive_cell_Å": ["3.1839 0.0000 0.0000", "-1.5920 2.7574 0.0000", "0.0000 0.0000 5.1846"], "supercell_matrix": [[3, -1, 1], [-2, -3, 2], [1, -2, -2]], "nearest_image_Å": 12.6, "means_over_directions_in_r²SCAN": {"optical_permittivity": 5.43, "static_permittivity": 9.95, "mean_longitudinal_optical_phonon_meV": 91}, "masses_of_one_band_and_valley_in_HSE06": {"electron": {"density_of_states": 0.2, "harmonic_mean": 0.2}, "hole": {"density_of_states": 1.4, "harmonic_mean": 0.51}}}, "notes_on_the_results": {"notes_with_values_in_HSE06_unless_they_name_another_method": ["Ir_i(+2) is never the lowest charge (a negative U), by at least 0.27 eV: +3 and +1 are equal at 1.20 eV from the valence band's edge."]}, "run_times": ["HSE06 relaxation and search for lower electronic states in our DFT code, 3 runs (157 atoms): 25 to 37 s each on one H100.", "HSE06 in our DFT code: both charges' relaxations, the points of both curves, and the searches for lower electronic states, 2 runs (73 to 157 atoms): 132 to 185 s each on one H100.", "HSE06 relaxation of the perfect supercell, and band edges in the primitive cell, in our DFT code (156 atoms): 19 s on one H200.", "HSE06 electron–phonon couplings with the band edges in our DFT code (157 atoms): 135 s on one H100.", "DD-r²SCAN in our DFT code: both charges' relaxations, the points of both curves, and the searches for lower electronic states (157 atoms): 362 s on one H100.", "DD-r²SCAN relaxation of the perfect supercell, and band edges in the primitive cell, in our DFT code (156 atoms): 23 s on one H200.", "HISS in our DFT code: both charges' relaxations, the points of both curves, and the searches for lower electronic states (157 atoms): 243 s on one H100.", "HISS relaxation of the perfect supercell, and band edges in the primitive cell, in our DFT code (156 atoms): 28 s on one H200.", "r²SCAN in our DFT code: both charges' relaxations, the points of both curves, and the searches for lower electronic states (157 atoms): 2,053 s on 32 vCPUs (Intel Xeon).", "r²SCAN relaxation of the perfect supercell, and band edges in the primitive cell, in our DFT code (156 atoms): 24 s on 32 vCPUs (AMD EPYC).", "HSE06 relaxation of the perfect supercell, and band edges in the primitive cell, in our DFT code (72 atoms): 15 s on one H100."]}